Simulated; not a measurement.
{"formula": "LiSn3Sb(PO4)6", "space_group": "R3", "property": "Mössbauer parameters", "of": {"nucleus": "121Sb"}, "method": {"name": "r²SCAN", "program": "dft", "known_error": "In our tests its isomer shifts missed 16 measured ones by 0.5 mm/s on average, and its quadrupole couplings missed 83 measured ones of various elements, three of them Sb's, by 10% in the median."}, "notes": ["The parameters are for atoms at rest. Velocities are for the γ ray of 37.13 keV. The coupling is eQVzz, for the ground level's tabulated quadrupole moment Q of −543 mb (Stone, IAEA, INDC(NDS)-0833, 2021).", "The isomer shift is against InSb, from the density at the nucleus by a straight line that is fitted to the measured shifts of 16 sites. In our tests that line put InSb itself at +0.47 mm/s, and not at zero. How well it ranks similar crystals hasn't been tested.", "Spin–orbit coupling is left out, which can move the gradients at and beside Sn and Sb. In our tests it moved some heavy elements' by next to nothing, and Bi's in Bi₂Se₃ by over half.", "The remaining notes are on the crystal's structure and ground state.", "The gap in r²SCAN is typically 20 to 30% too narrow, by our tests."], "values": {"sites": {"Sb": {"isomer_shift_mm_per_s": 9.83, "quadrupole_coupling_mm_per_s": -0.17, "Vzz_1e21_V_per_m2": 0.38, "asymmetry": 0, "Vzz_axis": "along c"}}}, "structure": {"cell": {"a": 8.388, "c": 22.532}, "sites": [["Li", "3a", 0, 0, -0.0004], ["Sn", "3a", 0, 0, 0.1304], ["Sn", "3a", 0, 0, 0.3366], ["Sn", "3a", 0, 0, 0.8408], ["Sb", "3a", 0, 0, 0.6331], ["P", "9b", 0.0004, 0.2916, 0.2356], ["P", "9b", 0.0063, 0.7154, 0.7329], ["O", "9b", 0.0075, 0.8025, 0.792], ["O", "9b", 0.0222, 0.8323, 0.0677], ["O", "9b", 0.0196, 0.2137, 0.1767], ["O", "9b", 0.0832, 0.8547, 0.3864], ["O", "9b", 0.0834, 0.8632, 0.6827], ["O", "9b", 0.1661, 0.4613, 0.564], ["O", "9b", 0.1863, 0.4415, 0.9513], ["O", "9b", 0.1983, 0.4487, 0.2503]], "relaxed_in": "r²SCAN", "starting_structure": "a calculated one from the Alexandria database"}, "ground_state": {"method": "r²SCAN", "program": "dft", "energy_above_hull_meV_per_atom": 0, "magnetic_order": "none"}, "notes_on_the_results": {"notes": ["By Löwdin's projections, Sb's valence shell holds 0.91 s and 1.66 p electrons, of which the p orbital along the axis of Vzz holds 0.55 electrons, and the two across it 0.55 each on average. These counts move charge from anions to cations, so they compare only between sites with like neighbours, and to about 0.03 electron. In our tests an imbalance of under 0.2 electron followed the gradient poorly. In a few test crystals an s electron was worth about −19 mm/s of shift, and a p electron +1."]}, "run_times": {"this_property": ["r²SCAN single point with electric field gradients (35 atoms, 98 k-points): 25 s on 16 vCPUs (Intel Xeon).", "r²SCAN single point (35 atoms, 98 k-points): 31 s on 16 vCPUs (Intel Xeon).", "Together these used 15 vCPU-minutes."]}}